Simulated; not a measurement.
{"material": "amorphous SiO₂/largely crystalline HfO₂ with an oxide layer of Nb, at 10.9×10¹⁴ cations/cm²", "family": "thinner and thicker dipole layers between amorphous silica and largely crystalline hafnia", "design": {"dopant": "Nb", "codopant": null, "share": 50, "cations": 12}, "added_cations_1e14_per_cm2": {"Nb": 10.88}, "method": "Learned potentials made this structure. NEP89 quenched the two films, and PET-MAD relaxed them, and then, with every mass set to 25 u, melted the middle of the stack at 5000 K, held it at 3200 K for 4.5 ps, cooled it to 1400 K in 9 ps and then to 100 K, and relaxed it. r²SCAN at 500 eV (PAW, Γ point, dipole correction) then relaxed it for up to 12 steps, towards 0.12 eV/Å. Atoms tagged 0 stayed where the potentials put them, and those tagged 2 moved as one body. The undoped stacks' and crystalline oxides' values were calculated beforehand in the DFT code, with the same PAW files. A threshold shift is the vacuum step of a blank, which is the same stack with a layer of HfO₂, less this stack's. The blank's layer has as many cations as this one. What HSE06 adds to the blank is taken from a blank with eight. No cell was tested for whether bonds still join the silica to the hafnia.", "check_against_measurements": "At this dose the method failed its check. With La, Al and Y, mean shifts from the blank were 0.37 V off, where predicting no shift gives 0.29, though the three came out in the measured order. From the stack with no layer, which wasn't the check's zero, they were 0.20 V off. The measured values were interpolated or scaled from other doses, and the other elements and quantities are unchecked at this one. No measured shift was compared for Nb.", "limits": "There is no silicon channel, gate metal or fixed charge, and the layer was put at the interface by hand. The potentials have no explicit long-range electrostatics. PET-MAD's energies favour large dipoles more than r²SCAN's do, so it probably exaggerates differences between layers. The slab's free faces can set its gap. The melt's height is fixed by an assumed volume for each oxide, which the added thickness mostly repeats.", "note": "This is one small glass. Its step scatters from glass to glass by 0.6 to 1.2 V, depending on the layer, so only the mean of many is a prediction. A state's shares are as the DFT code divides it among the atoms, and another division would give other shares.", "zero_of_the_shifts": "The blank only adds HfO₂ to HfO₂, which should shift nothing, yet its vacuum step lies 0.41 ± 0.05 V from that of the stack with no layer, for an unknown cause. So the zero of these shifts is unsure by about that much, and those from the blank were mostly more negative than the measured ones.", "threshold_shift_of_all_cells_V": {"mean": -0.447, "standard_error": 0.063, "cells": 127, "mean_from_the_stack_with_no_layer": -0.03}, "r2SCAN": {"vacuum_step_hafnia_less_silica_eV": -1.89, "slab_gap_eV": 3.354, "highest_filled_state_shares": {"Si": 0.0, "O": 0.94, "Hf": 0.02, "Nb": 0.04}, "lowest_empty_state_shares": {"Si": 0.0, "O": 0.3, "Hf": 0.03, "Nb": 0.67}, "threshold_shift_V": 0.046, "largest_force_left_eV_per_angstrom": 0.085, "dopants": {"Nb": {"effective_coordination_number": 5.26, "oxygen_bond_angstrom": 1.963, "share_of_its_oxygens_on_Si": 0.22, "share_of_its_oxygens_on_Hf": 0.58}}, "Si_O_Si_bridges": 42, "oxygens_on_one_Si": 12, "O_O_bonds": 0}, "structure_from_the_learned_potentials": {"cell_angstrom": [10.5, 10.5, 32.0], "elements": "Si O O O O Si O Si O O O O O O O O Si O O O O Si Si O Si Si Si Si O O O O O O O O O Si O O O Si Si O O O Si O Si Si Si Si O O Si O O O O O O O Si Si O O Si Si O Si O O Hf O O O Hf O O Hf O Hf Hf Hf O O O Hf Hf Hf O O O O O O O O O O O Hf O Hf Hf O O O Hf Hf O Hf O Hf O O O O O Hf Hf O O O O O Hf O O O O Hf Hf O Hf O O O O O O O Hf Hf O O O O O Nb O Nb O O Nb O Nb O O O O Nb O O Nb O Nb O O Nb Nb O O Nb Nb O O O O O Nb O O O O O", "tags": "111110011001101000000000011101110111111111001001100110110110101100000001212111111121211212121212122122221121111111212222212221112212211122221222111111111111111111111111111111111111111111", "positions_angstrom": [[2.868, 0.377, 11.385], [0.983, 8.031, 20.501], [9.707, 8.354, 17.656], [10.493, 9.439, 15.199], [4.274, 0.189, 10.689], [8.188, 0.898, 7.124], [1.486, 5.811, 5.475], [5.858, 0.59, 14.587], [10.444, 6.106, 12.267], [5.612, 6.841, 7.471], [10.018, 4.666, 8.734], [8.554, 1.601, 11.703], [8.603, 7.83, 12.985], [2.063, 1.444, 8.095], [8.651, 9.324, 10.844], [3.98, 1.221, 6.146], [5.26, 0.381, 6.717], [0.76, 6.857, 7.79], [5.217, 0.581, 8.317], [10.128, 4.132, 6.228], [8.543, 2.496, 7.45], [6.962, 6.324, 8.27], [1.515, 7.2, 6.384], [6.756, 0.891, 6.312], [4.861, 9.972, 9.426], [0.661, 4.903, 11.477], [9.988, 2.161, 11.234], [7.427, 2.314, 12.649], [9.312, 0.175, 6.149], [4.544, 1.418, 14.968], [7.978, 5.815, 11.472], [1.715, 4.169, 12.468], [3.102, 7.544, 6.598], [0.514, 1.801, 12.454], [3.631, 5.348, 13.902], [5.547, 9.467, 14.664], [6.236, 9.347, 10.006], [1.867, 2.615, 12.884], [2.975, 1.896, 11.952], [10.35, 1.579, 9.75], [6.454, 5.37, 9.52], [5.152, 5.488, 13.492], [1.259, 4.335, 6.188], [4.125, 8.691, 8.732], [1.756, 0.019, 10.265], [7.865, 5.227, 7.404], [2.407, 1.551, 6.464], [2.403, 10.386, 15.135], [8.893, 6.293, 12.699], [0.943, 5.465, 8.611], [9.067, 4.085, 7.483], [7.739, 9.181, 9.49], [8.121, 2.902, 14.028], [0.387, 9.993, 8.014], [9.028, 9.284, 12.444], [10.032, 3.776, 11.15], [1.448, 0.438, 5.768], [6.843, 3.434, 11.597], [8.645, 8.035, 20.886], [7.754, 7.709, 8.703], [1.408, 5.526, 10.163], [8.077, 10.421, 8.469], [6.66, 4.977, 11.082], [2.991, 1.365, 15.396], [0.643, 8.482, 5.831], [5.111, 9.277, 6.392], [0.287, 9.986, 6.391], [4.492, 8.036, 7.276], [2.027, 2.975, 5.731], [0.948, 0.635, 9.015], [1.867, 4.512, 7.691], [2.178, 2.445, 14.46], [8.427, 9.768, 24.987], [6.246, 4.434, 20.673], [4.546, 9.761, 26.473], [6.372, 1.118, 20.99], [10.19, 0.95, 22.427], [2.752, 9.816, 12.575], [8.736, 9.771, 22.814], [2.615, 6.155, 15.381], [3.486, 7.792, 20.939], [4.891, 8.016, 22.384], [0.592, 1.006, 26.084], [2.152, 6.199, 21.233], [7.312, 1.019, 24.704], [8.681, 6.262, 22.818], [6.005, 6.26, 22.516], [5.844, 1.014, 26.097], [7.492, 9.82, 21.024], [3.184, 6.252, 24.993], [6.995, 0.647, 15.76], [1.737, 9.754, 26.511], [3.469, 6.208, 22.889], [4.546, 6.255, 26.474], [3.482, 4.532, 20.916], [1.739, 6.251, 26.512], [1.028, 4.403, 21.044], [6.992, 6.267, 26.525], [1.742, 2.752, 26.51], [8.818, 1.105, 20.977], [4.596, 4.511, 24.509], [0.594, 8.004, 26.088], [4.592, 1.009, 24.512], [0.594, 4.504, 26.087], [6.315, 4.474, 18.367], [6.105, 7.948, 20.596], [4.549, 2.763, 26.466], [6.033, 9.711, 22.52], [4.881, 1.001, 22.364], [10.055, 8.053, 22.338], [7.417, 2.688, 19.157], [2.28, 9.678, 20.837], [4.69, 3.299, 18.525], [10.046, 4.509, 22.435], [9.839, 1.018, 24.5], [3.428, 2.785, 22.862], [9.844, 8.012, 24.504], [4.597, 8.003, 24.515], [9.797, 9.767, 26.458], [5.843, 4.514, 26.099], [8.43, 6.267, 24.993], [4.062, 7.284, 15.951], [7.314, 8.015, 24.707], [6.992, 2.765, 26.519], [6.989, 9.765, 26.516], [2.8, 4.655, 16.754], [4.873, 4.542, 22.368], [3.491, 9.85, 22.64], [2.066, 1.004, 24.696], [9.798, 6.262, 26.466], [8.663, 2.776, 22.851], [8.428, 2.768, 24.988], [3.182, 9.755, 24.994], [0.774, 9.658, 22.428], [7.493, 6.262, 21.075], [4.35, 9.861, 19.766], [9.841, 4.516, 24.503], [2.07, 8.002, 24.703], [7.314, 4.521, 24.708], [2.066, 4.503, 24.698], [1.303, 1.091, 21.109], [9.8, 2.764, 26.46], [5.845, 8.011, 26.102], [3.182, 2.755, 24.989], [10.017, 6.182, 18.721], [8.672, 4.442, 20.975], [6.322, 1.235, 13.16], [2.9, 1.692, 16.965], [6.03, 2.842, 22.625], [8.551, 6.68, 17.44], [7.516, 6.083, 18.979], [7.22, 1.184, 17.835], [1.19, 6.885, 16.652], [5.691, 8.407, 17.575], [4.57, 8.117, 19.004], [0.135, 9.445, 12.526], [8.787, 9.865, 15.635], [2.014, 5.907, 19.193], [7.098, 3.263, 16.795], [5.36, 0.919, 17.885], [6.692, 5.888, 16.581], [5.808, 7.847, 15.618], [0.672, 6.342, 22.583], [9.097, 5.241, 16.468], [2.142, 2.811, 21.314], [2.284, 2.906, 19.253], [0.8, 7.475, 18.32], [7.829, 8.179, 16.001], [8.536, 5.515, 14.043], [3.183, 4.548, 18.531], [7.472, 2.745, 21.219], [8.994, 0.63, 16.993], [1.814, 7.51, 14.074], [3.59, 1.255, 18.702], [7.64, 4.32, 15.256], [2.163, 0.116, 19.001], [5.991, 4.364, 14.327], [7.503, 10.304, 19.012], [5.346, 5.463, 11.893], [3.758, 1.596, 20.746], [1.478, 9.262, 13.876], [2.835, 8.159, 18.398], [4.7, 5.883, 18.708], [0.706, 2.756, 22.761], [5.86, 6.869, 14.02], [8.449, 10.184, 13.712]]}, "structure_after_r2SCAN": {"cell_angstrom": [10.5, 10.5, 32.0], "elements": "Si O O O O Si O Si O O O O O O O O Si O O O O Si Si O Si Si Si Si O O O O O O O O O Si O O O Si Si O O O Si O Si Si Si Si O O Si O O O O O O O Si Si O O Si Si O Si O O Hf O O O Hf O O Hf O Hf Hf Hf O O O Hf Hf Hf O O O O O O O O O O O Hf O Hf Hf O O O Hf Hf O Hf O Hf O O O O O Hf Hf O O O O O Hf O O O O Hf Hf O Hf O O O O O O O Hf Hf O O O O O Nb O Nb O O Nb O Nb O O O O Nb O O Nb O Nb O O Nb Nb O O Nb Nb O O O O O Nb O O O O O", "tags": "111110011001101000000000011101110111111111001001100110110110101100000001212111111121211212121212122122221121111111212222212221112212211122221222111111111111111111111111111111111111111111", "positions_angstrom": [[2.847, 0.503, 11.336], [0.618, 8.43, 20.263], [9.401, 8.739, 17.301], [10.406, 9.815, 15.135], [4.256, 0.209, 10.68], [8.188, 0.898, 7.124], [1.486, 5.811, 5.475], [5.697, 0.679, 14.454], [10.263, 6.193, 12.101], [5.612, 6.841, 7.471], [10.018, 4.666, 8.734], [8.452, 1.637, 11.624], [8.557, 7.941, 13.004], [2.063, 1.444, 8.095], [8.605, 9.36, 10.841], [3.98, 1.221, 6.146], [5.26, 0.381, 6.717], [0.76, 6.857, 7.79], [5.217, 0.581, 8.317], [10.128, 4.132, 6.228], [8.543, 2.496, 7.45], [6.962, 6.324, 8.27], [1.515, 7.2, 6.384], [6.756, 0.891, 6.312], [4.861, 9.972, 9.426], [0.513, 4.954, 11.418], [9.888, 2.195, 11.148], [7.325, 2.373, 12.555], [9.312, 0.175, 6.149], [4.41, 1.549, 14.849], [7.716, 5.977, 11.501], [1.505, 4.254, 12.488], [3.102, 7.544, 6.598], [0.419, 1.843, 12.352], [3.446, 5.41, 13.798], [5.348, 9.58, 14.444], [6.223, 9.342, 10.01], [1.749, 2.684, 12.764], [2.866, 2.078, 11.755], [10.321, 1.595, 9.694], [6.405, 5.355, 9.46], [4.945, 5.574, 13.326], [1.259, 4.335, 6.188], [4.125, 8.691, 8.732], [1.74, 0.022, 10.262], [7.865, 5.227, 7.404], [2.407, 1.551, 6.464], [2.37, 10.42, 15.204], [8.756, 6.413, 12.634], [0.943, 5.465, 8.611], [9.067, 4.085, 7.483], [7.723, 9.185, 9.482], [7.988, 2.988, 13.94], [0.387, 9.993, 8.014], [8.927, 9.405, 12.453], [9.89, 3.815, 11.092], [1.448, 0.438, 5.768], [6.766, 3.501, 11.52], [8.25, 8.432, 20.668], [7.754, 7.709, 8.703], [1.382, 5.527, 10.162], [8.077, 10.421, 8.469], [6.507, 5.027, 11.029], [2.87, 1.446, 15.303], [0.643, 8.482, 5.831], [5.111, 9.277, 6.392], [0.287, 9.986, 6.391], [4.492, 8.036, 7.276], [2.027, 2.975, 5.731], [0.948, 0.635, 9.015], [1.867, 4.512, 7.691], [2.031, 2.432, 14.318], [8.045, 10.186, 24.75], [5.868, 4.82, 20.46], [4.164, 10.179, 26.236], [5.99, 1.51, 20.765], [9.809, 1.366, 22.198], [2.689, 10.095, 12.639], [8.361, 10.188, 22.585], [2.357, 6.313, 15.151], [3.106, 8.206, 20.688], [4.496, 8.403, 22.144], [0.21, 1.425, 25.847], [1.762, 6.618, 20.975], [6.93, 1.437, 24.467], [8.304, 6.677, 22.588], [5.623, 6.658, 22.292], [5.462, 1.432, 25.861], [7.13, 10.23, 20.805], [2.802, 6.67, 24.756], [6.776, 0.73, 15.678], [1.356, 10.172, 26.275], [3.079, 6.621, 22.638], [4.165, 6.674, 26.238], [3.104, 4.935, 20.669], [1.357, 6.67, 26.275], [0.65, 4.811, 20.807], [6.61, 6.686, 26.289], [1.36, 3.171, 26.274], [8.44, 1.52, 20.76], [4.215, 4.93, 24.273], [0.213, 8.423, 25.852], [4.211, 1.427, 24.275], [0.212, 4.922, 25.85], [5.985, 4.79, 18.167], [5.7, 8.306, 20.349], [4.168, 3.182, 26.23], [5.647, 10.09, 22.277], [4.52, 1.39, 22.15], [9.672, 8.455, 22.1], [7.09, 3.061, 18.983], [1.882, 10.074, 20.628], [4.36, 3.641, 18.339], [9.672, 4.929, 22.197], [9.458, 1.437, 24.263], [3.042, 3.216, 22.628], [9.462, 8.431, 24.268], [4.215, 8.422, 24.278], [9.415, 10.186, 26.221], [5.461, 4.932, 25.863], [8.048, 6.686, 24.756], [3.812, 7.403, 15.745], [6.933, 8.434, 24.47], [6.61, 3.183, 26.283], [6.607, 10.183, 26.28], [2.404, 4.884, 16.591], [4.488, 4.945, 22.13], [3.113, 10.245, 22.415], [1.684, 1.422, 24.459], [9.416, 6.68, 26.229], [8.29, 3.184, 22.62], [8.046, 3.186, 24.752], [2.801, 10.173, 24.758], [0.389, 10.062, 22.197], [7.113, 6.661, 20.85], [4.042, 10.237, 19.451], [9.459, 4.934, 24.267], [1.688, 8.421, 24.466], [6.932, 4.939, 24.472], [1.684, 4.922, 24.461], [0.903, 1.5, 20.884], [9.418, 3.182, 26.223], [5.463, 8.43, 25.865], [2.8, 3.174, 24.752], [9.682, 6.674, 18.55], [8.297, 4.853, 20.754], [6.192, 1.323, 13.042], [2.689, 1.972, 16.81], [5.649, 3.241, 22.403], [8.248, 6.939, 17.239], [7.15, 6.449, 18.767], [6.958, 1.509, 17.619], [0.893, 7.149, 16.405], [5.365, 8.697, 17.33], [4.258, 8.439, 18.748], [0.025, 9.648, 12.499], [8.68, 10.043, 15.67], [1.654, 6.296, 18.927], [6.794, 3.466, 16.637], [5.106, 1.274, 17.695], [6.394, 6.096, 16.373], [5.577, 7.963, 15.397], [0.296, 6.756, 22.341], [8.792, 5.397, 16.431], [1.753, 3.206, 21.087], [1.929, 3.259, 19.057], [0.555, 7.869, 18.012], [7.548, 8.335, 15.833], [8.474, 5.612, 13.986], [2.824, 4.87, 18.359], [7.094, 3.144, 20.998], [8.789, 0.978, 16.855], [1.589, 7.67, 13.872], [3.335, 1.539, 18.536], [7.471, 4.434, 15.103], [1.816, 0.468, 18.807], [5.866, 4.497, 14.131], [7.223, 10.629, 18.817], [5.108, 5.447, 11.73], [3.377, 1.945, 20.565], [1.356, 9.462, 13.842], [2.504, 8.509, 18.117], [4.347, 6.23, 18.497], [0.326, 3.176, 22.536], [5.61, 6.994, 13.79], [8.295, 10.275, 13.71]]}, "run_times": ["melt and quench of 2 cells with the learned potential PET-MAD, 64 runs (186 atoms): 3,165 to 6,610 s each on 4 vCPUs (AMD EPYC, Intel Xeon).", "r²SCAN relaxation, 128 runs (186 atoms): 113 to 1,153 s each on 16 vCPUs (AMD EPYC, Intel Xeon).", "HSE06 single point, 4 runs (186 atoms): 591 to 1,228 s each on 16 vCPUs (AMD EPYC, Intel Xeon)."]}